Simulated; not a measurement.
{"formula": "Na2MnNpSe4", "space_group": "P2/m", "property": "Bader charges", "method": {"name": "r²SCAN, with Bader's analysis of the density", "program": "our DFT code", "known_error": "In our tests on over 100 crystals, our DFT code's and VASP's mean charges of an element differed by 0.01 e in the median, and by about 0.3 e at most, in perchlorates, where our DFT code's match a calculation with all the electrons."}, "notes": ["A Bader charge is not an oxidation state: in a salt it's usually smaller, and in an alloy it also counts how the atoms share the space.", "Our own script averages the atoms' charges, and gives any maximum of the density on a bond between two like atoms of a non-metal or metalloid to those atoms.", "The values leave out spin–orbit coupling.", "The remaining notes are on the crystal's structure and ground state.", "A partly filled 5f shell has several states in r²SCAN, and a calculation can end in one that is up to 0.1 eV per atom above the lowest, with another gap and another ranking of the magnetic orders.", "The ground state's moments on neptunium are the spins alone, without the orbital moments that spin–orbit coupling brings. The real moments on neptunium, and their order, may be quite different, or they may vanish.", "r²SCAN puts the filled 5f levels of neptunium too high and the empty ones too low, so the real gap may be much wider than r²SCAN's.", "r²SCAN can choose the wrong magnetic order, or give one to a crystal that really has none."], "caution": "The crystal's structure or ground state is in some doubt; see the notes after the results.", "structure": {"cell": {"a": 6.888, "b": 4.097, "c": 7.298, "beta": 108.54}, "sites": [["Na", "1a", 0, 0, 0], ["Na", "1e", 0.5, 0.5, 0], ["Mn", "1f", 0, 0.5, 0.5], ["Np", "1g", 0.5, 0, 0.5], ["Se", "2m", 0.2345, 0, 0.7191], ["Se", "2n", 0.2504, 0.5, 0.2695]], "relaxed_in": "r²SCAN", "starting_structure": "a calculated one from the Alexandria database"}, "values": {"mean_charges_e": {"Na": 0.86, "Mn": 1.2, "Np": 1.91, "Se": -1.21}, "mean_basin_volumes_Å3": {"Na": 9.6, "Mn": 13.2, "Np": 20.1, "Se": 35.7}}, "ground_state": {"method": "r²SCAN", "program": "our DFT code", "energy_above_hull_meV_per_atom": 9, "magnetic_order": "antiferromagnetic"}, "notes_on_the_results": {"notes": ["The remaining notes are on the crystal's structure and ground state.", "In its magnetic order, a distortion shifts atoms by up to 0.02 Å, which is averaged out in the structure that is given."]}, "run_times": {"this_property": ["Our DFT code, r²SCAN single point with Bader charges (16 atoms, 120 k-points, spin-polarised): 2.3 min on 16 vCPUs (Intel Xeon)."]}}